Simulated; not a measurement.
{"formula": "FeNi", "space_group": "Pmma", "property": "magnetic moments under pressure", "method": {"name": "r²SCAN, from cells of slightly less and more volume with the shape and atoms relaxed, at 0 K", "program": "dft", "known_error": "In our tests of r²SCAN on three strongly magnetic metals, the net moment's fall with pressure was within 12% of the measured one in two of them, but three times too small in YFe₂, and in 29 crystals whose d ln m/d ln V was 1 or more, another meta-GGA found no magnetic order in half, and typically differed by a factor of two in the rest."}, "notes": ["The remaining notes are on the crystal's structure and ground state.", "r²SCAN puts the magnetic metals Cr, Fe and Co too low in energy beside many of their compounds, so one that has been made can seem unstable, most of all where that element is among its competing phases.", "r²SCAN can give a metal moments that are too large, or that the real one lacks, and can choose the wrong order."], "caution": "Some of these results are doubtful; see the notes after them.", "structure": {"cell": {"a": 4.162, "b": 2.497, "c": 4.333}, "sites": [["Fe", "2e", 0.25, 0, 0.1881], ["Ni", "2f", 0.25, 0.5, 0.6799]], "relaxed_in": "r²SCAN", "starting_structure": "a calculated one from the Alexandria database"}, "values": {"log_moment_slope_with_log_volume": 0.51, "hydrostatic_bulk_modulus_GPa": 190}, "ground_state": {"method": "r²SCAN", "program": "dft", "energy_above_hull_meV_per_atom": 40, "magnetic_order": "ferromagnetic"}, "notes_on_the_results": {"notes": ["With 2% less and more volume (steps of 0.02 in ln V), and the shape and atoms relaxed, in the same magnetic order, the pressure changes by +3.99 and −3.62 GPa, which is a bulk modulus of 190 GPa. Each 1% of volume changes a by 0.32%, b by 0.37% and c by 0.31%.", "The integral of the spin density's size, which is 2.08 μB per atom, changes by −1.02% when squeezed and by +1.02% when stretched, so d ln m/d ln V is 0.51. The net moment changes by −0.033 and +0.033 μB per formula unit.", "Its elastic constants didn't settle whether the structure is mechanically stable, and these results are for it with its symmetry kept.", "The remaining notes are on the crystal's structure and ground state.", "The crystal lies 40 meV per atom above another structure of this formula, a measured one (COD 9010017) in space group P4/mmm."]}, "run_times": {"this_property": ["r²SCAN relaxation in a fixed cell, 8 runs (4 atoms, 4,598 k-points, spin-polarised): from 17 s (1 step) to 28 s (4 steps) on 16 vCPUs (AMD EPYC), summing to 3.1 min."]}}